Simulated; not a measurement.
{"formula": "K2ZnGeS4", "space_group": "I-4", "property": "Bader charges", "method": {"name": "r²SCAN+rVV10, with Bader's analysis of the density", "program": "our DFT code", "known_error": "In our tests on over 100 crystals, our DFT code's and VASP's mean charges of an element differed by 0.01 e in the median, and by about 0.3 e at most, in perchlorates, where our DFT code's match a calculation with all the electrons."}, "notes": ["A Bader charge is not an oxidation state: in a salt it's usually smaller, and in an alloy it also counts how the atoms share the space.", "Our own script averages the atoms' charges, and gives any maximum of the density on a bond between two like atoms of a non-metal or metalloid to those atoms.", "The remaining notes are on the crystal's structure and ground state.", "The gap in r²SCAN+rVV10 is typically 20 to 30% too narrow, by our tests."], "structure": {"cell": {"a": 6.957, "c": 8.105}, "sites": [["K", "2a", 0, 0, 0], ["K", "2c", 0, 0.5, 0.25], ["Zn", "2b", 0, 0, 0.5], ["Ge", "2d", 0, 0.5, 0.75], ["S", "8g", 0.1519, 0.2677, 0.6134]], "relaxed_in": "r²SCAN+rVV10", "starting_structure": "a calculated one, made by putting other elements into a structure from the Materials Project or the Crystallography Open Database and relaxing it with the learned potential PET-OMat"}, "values": {"mean_charges_e": {"K": 0.83, "Zn": 0.95, "Ge": 1.42, "S": -1.0}, "mean_basin_volumes_Å3": {"K": 21.1, "Zn": 13.9, "Ge": 13.2, "S": 31.7}}, "ground_state": {"method": "r²SCAN+rVV10", "program": "our DFT code", "energy_above_hull_meV_per_atom": 23, "magnetic_order": "none"}, "notes_on_the_results": {"notes": ["The remaining notes are on the crystal's structure and ground state.", "The crystal's relaxation began in space group C2 with 8 atoms in the primitive cell, and ended within 0.03 Å of the higher symmetry of space group I-4."]}, "run_times": {"this_property": ["Our DFT code, r²SCAN+rVV10 single point with Bader charges (8 atoms, 192 k-points): 58 s on 4 vCPUs (Intel Xeon)."]}}